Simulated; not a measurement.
{"formula": "Sr2Ca2Sb2O", "space_group": "I4/mmm", "property": "lattice thermal conductivity", "of": {"temperature_K": 300}, "method": {"name": "the phonons' Boltzmann equation with three-phonon, four-phonon and isotope scattering, and wave-like tunnelling between branches, on forces from r²SCAN+rVV10", "program": "The DFT code, phono3py 4.13 and FourPhonon 1.3, with our own scripts for the force constants", "known_error": "In our test of r²SCAN near 300 K on 44 crystals that are bonded in three dimensions, it lay typically 13% above single crystals' measured values and 50% above polycrystals', and one in ten was off by a factor of 2."}, "notes": ["The crystal is taken as perfectly ordered, and any mixing of its elements on one kind of site, as in a solid solution, would usually lower the conductivity, and greatly if their masses differ widely.", "The conductivity is a mean over directions, for the perfect lattice as it is at 0 K, whether or not that survives to this temperature.", "The force constants were fitted to the forces in 98 randomly displaced supercells, with Born charges found by perturbation theory with r²SCAN.", "The strongest bonds set the cubic forces' share, which says little of a loosely held atom.", "The carriers' medians are weighted by the heat that each mode carries, and that of the free path needn't be the product of the other two. These medians follow whichever modes still carry the heat, so more scattering can raise them.", "The carriers' speed along a direction is only its part that way, and the figures that name no direction are of the mean.", "Branches are counted from the lowest at each wavevector.", "The phonons' mesh has 1,350 wavevectors, and a listed mode's share of the heat is that of all its equivalent wavevectors together. The modes nearest Γ also stand for the longer waves that the mesh misses, so their shares, and those of the lowest frequencies, depend on the mesh. The four-phonon rates are sampled at random, so the lifetime and share of a mode that is scattered mostly that way can be far off.", "Tunnelling between branches is in the conductivity, and is left out of the shares of the heat and of the medians.", "Wavevectors q are in the reciprocal axes of the conventional cell.", "The values leave out spin–orbit coupling.", "The remaining notes are on the crystal's structure and ground state.", "Without spin–orbit coupling, a narrow gap in r²SCAN+rVV10 of a compound of Sb, Te, Hg or Tl can be too wide as well as too narrow.", "With spin–orbit coupling a gap in r²SCAN+rVV10 is usually too narrow, so it needn't be nearer the real one than the gap without."], "values": {"conductivity_W_per_m_K": 4.5, "conductivity_by_axis_W_per_m_K": {"a": 5.8, "b": 5.8, "c": 2.0}, "isotopically_pure_conductivity_W_per_m_K": 4.6, "conductivity_in_100_nm_grains_W_per_m_K": 3.1, "conductivity_by_axis_within_one_100_nm_grain_W_per_m_K": {"a": 4.1, "b": 4.1, "c": 1.2}, "frequency_below_which_heat_is_carried_in_100_nm_grains_cm-1": {"50%": 79, "90%": 211}, "percent_of_heat_by_the_lowest_three_branches_in_100_nm_grains": 50, "lattice_thermal_diffusivity_mm2_per_s": 3.2, "isochoric_heat_capacity_MJ_per_m3_K": 1.43, "heat_carriers": {"median_free_path_nm": 27, "median_speed_km_per_s": 2.5, "median_lifetime_ps": 11, "percent_of_heat_capacity_that_carries_half_the_heat": 2.0}, "heat_carriers_along_the_best_direction": {"median_speed_km_per_s": 2.1, "median_lifetime_ps": 10, "percent_of_heat_capacity_that_carries_half_the_heat": 1.4}, "heat_carriers_along_the_worst_direction": {"median_speed_km_per_s": 1.7, "median_lifetime_ps": 16, "percent_of_heat_capacity_that_carries_half_the_heat": 0.25}, "frequency_below_which_heat_is_carried_cm-1": {"50%": 56, "90%": 182}, "percent_of_heat_by_frequency_cm-1": {"0 to 25": 20, "25 to 50": 23, "50 to 75": 19, "75 to 100": 11, "100 to 125": 10, "125 to 150": 3, "150 to 175": 3, "175 to 200": 4, "200 to 225": 2, "225 to 250": 1, "over 250": 5}, "percent_of_heat_by_branch": {"1": 24, "2": 22, "3": 18, "4": 3, "5": 4, "6": 5, "7 to 21": 24}, "modes_that_carry_the_most_heat": [{"branch": 3, "at": "q = (1/15, 0, 0)", "equivalent_wavevectors": 4, "frequency_cm-1": 22, "speed_km_per_s": 4.7, "lifetime_ps": 88, "percent_of_heat": 4.3}, {"branch": 1, "at": "q = (1/15, 0, 0)", "equivalent_wavevectors": 4, "frequency_cm-1": 12, "speed_km_per_s": 2.6, "lifetime_ps": 280, "percent_of_heat": 4.2}, {"branch": 3, "at": "q = (2/15, 1/15, 1/3)", "equivalent_wavevectors": 16, "frequency_cm-1": 55, "speed_km_per_s": 4.0, "lifetime_ps": 19, "percent_of_heat": 2.2}, {"branch": 2, "at": "q = (1/15, 0, 1/3)", "equivalent_wavevectors": 8, "frequency_cm-1": 23, "speed_km_per_s": 2.9, "lifetime_ps": 41, "percent_of_heat": 1.8}, {"branch": 1, "at": "q = (1/15, 1/15, 1/3)", "equivalent_wavevectors": 8, "frequency_cm-1": 24, "speed_km_per_s": 2.6, "lifetime_ps": 56, "percent_of_heat": 1.6}, {"branch": 2, "at": "q = (1/15, 1/15, 0)", "equivalent_wavevectors": 4, "frequency_cm-1": 18, "speed_km_per_s": 2.7, "lifetime_ps": 110, "percent_of_heat": 1.6}, {"branch": 3, "at": "q = (1/15, 1/15, 1/3)", "equivalent_wavevectors": 8, "frequency_cm-1": 42, "speed_km_per_s": 4.2, "lifetime_ps": 20, "percent_of_heat": 1.5}, {"branch": 2, "at": "q = (0, 0, 1/3)", "equivalent_wavevectors": 2, "frequency_cm-1": 16, "speed_km_per_s": 2.4, "lifetime_ps": 140, "percent_of_heat": 1.4}], "heat_capacity_weighted_anharmonic_linewidth_percent_of_frequency": 2.4, "cubic_forces_at_classical_thermal_displacements_percent_of_harmonic": 15, "four_phonon_percent_of_heat_carrying_phonons_scattering": 17, "tunnelling_percent_of_conductivity": 3}, "structure": {"cell": {"a": 4.767, "c": 16.871}, "sites": [["Sr", "4e", 0, 0, 0.1654], ["Ca", "4c", 0, 0.5, 0], ["Sb", "4e", 0, 0, 0.3664], ["O", "2a", 0, 0, 0]], "relaxed_in": "r²SCAN+rVV10", "starting_structure": "a calculated one, made by putting other elements into a structure from the Materials Project or the Crystallography Open Database and relaxing it with the learned potential PET-OMat"}, "ground_state": {"method": "r²SCAN+rVV10", "program": "dft", "energy_above_hull_meV_per_atom": 0, "magnetic_order": "none"}, "notes_on_the_results": {"notes": ["The conductivity would be 30% higher without four-phonon scattering, and 1% lower in the relaxation-time approximation.", "Our own correction for the longest sound waves, which phono3py's mesh samples poorly, gives 9% of the conductivity.", "The grains' walls are taken to scatter every phonon. The conductivity in grains includes 0.13 W/(m K) of tunnelling, which was calculated again with the walls' scattering added to the modes' widths. The values by axis within one grain include tunnelling.", "By the fitted force constants, the lowest optical mode at Γ is 74 cm⁻¹, moving the atoms mostly perpendicular to c, with 61% of its kinetic energy on Sb and 39% on Sr; and the lowest mode of the waves that double the cell, at the zone-boundary point q = (0, 0, 1), is 37 cm⁻¹, moving the atoms mostly perpendicular to c, with 52% of its kinetic energy on Sb, 27% on Sr and 17% on Ca. Under 40 cm⁻¹ the fit can be off by tens of cm⁻¹, and can hide a weak instability. A mode can be low because its atoms are heavy, so these shares needn't show which atom is held most loosely.", "A separate calculation of its harmonic spectrum, by frozen waves, found no imaginary mode at its own wavevectors."]}, "run_times": {"this_property": ["Drawing of randomly displaced supercells: 1 s on 4 vCPUs (AMD EPYC).", "r²SCAN+rVV10 single point, 62 runs: from 9 s (35 atoms, 6 k-points) to 31 s (35 atoms, 3×3×3 k-mesh) on 16 vCPUs, summing to 13 min.", "r²SCAN+rVV10 single point, 40 runs: from 16 s (21 atoms, 12 k-points) to 30 s (28 atoms, 8 k-points) on 4 vCPUs (AMD EPYC), summing to 14 min.", "r²SCAN DFPT permittivity and Born charges with their ground state (7 atoms, 147 k-points, 1,176-point k-mesh for the density and further k-points of its own for the field's response): 1.7 min on 16 vCPUs (Intel Xeon).", "phono3py and FourPhonon, phonon Boltzmann transport with three-phonon scattering and randomly sampled four-phonon processes, after a fit of force constants to given forces (7 atoms, 1,350 three-phonon q-points): 3.3 min on 16 vCPUs (AMD EPYC).", "Together these used 5.8 vCPU-hours."]}}